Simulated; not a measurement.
{"formula": "CdP2", "space_group": "P4_32_12", "property": "Seebeck coefficient against doping and temperature", "of": {"carriers": "holes"}, "method": {"name": "Boltzmann equation at a constant relaxation time, on r²SCAN's bands with spin–orbit coupling", "program": "The DFT code and BoltzTraP2 26.3.1", "known_error": "In our only tests with gaps over 1 eV in r²SCAN, on three oxides and TiCoSb, whose gaps reach 2.2 eV, it fell short of all 14 measured coefficients, typically by a third. Our checks add no k-points between the lines that a note describes, so a value can occasionally be off by several times what they show, above all where many bands cross near an edge, as in a supercell."}, "notes": ["Each mass is that of one parabolic band with as many holes and the same conductivity or Seebeck coefficient.", "The values without an axis are for grains of all orientations side by side.", "While one sign of carrier conducts, the coefficient depends on how the relaxation time changes with energy, and not on its length. The second set of values has scattering in proportion to the density of states, which in doped crystals missed measurements by more, nearly always falling short, and sometimes had the wrong sign.", "The highest power factor is sought among the dopings of 10¹⁷ to 10²¹ per cm³ that give the coefficient the carriers' own sign, and leave the Fermi level within 0.5 eV of the gap.", "Doping only moves the Fermi level in the static crystal's bands, which is crude at 10²¹ per cm³. Phonon drag and polarons are left out, and whether the crystal can be so doped or so heated isn't calculated.", "The remaining notes are on the crystal's structure and ground state.", "The gap in r²SCAN is typically 20 to 30% too narrow, by our tests."], "structure": {"cell": {"a": 5.317, "c": 19.838}, "sites": [["Cd", "8b", 0.1264, 0.3477, 0.2016], ["P", "8b", 0.0202, 0.0231, 0.626], ["P", "8b", 0.1925, 0.7147, 0.4348]], "relaxed_in": "r²SCAN", "starting_structure": "a calculated one from the Materials Project"}, "values": {"net_doping_per_cm3": [1e+18, 1e+19, 1e+20, 1e+21], "seebeck_coefficient_microvolt_per_K": {"300 K": [610, 413, 226, 79], "600 K": [706, 508, 312, 130], "900 K": [748, 550, 353, 160]}, "seebeck_coefficient_with_scattering_by_density_of_states_microvolt_per_K": {"300 K": [526, 330, 154, 19], "600 K": [634, 436, 242, 74], "900 K": [692, 494, 298, 116]}, "seebeck_coefficient_by_axis_microvolt_per_K": {"a": {"300 K": [614, 417, 230, 83], "600 K": [709, 511, 315, 131], "900 K": [750, 552, 354, 161]}, "c": {"300 K": [606, 409, 221, 74], "600 K": [702, 504, 308, 128], "900 K": [747, 549, 351, 159]}}, "conductivity_over_relaxation_time_1e18_per_ohm_m_s": {"300 K": [0.03, 0.3, 2.9, 23], "600 K": [0.023, 0.23, 2.3, 19], "900 K": [0.018, 0.18, 1.8, 15]}, "conductivity_over_relaxation_time_by_axis_1e18_per_ohm_m_s": {"a": {"300 K": [0.022, 0.22, 2.2, 19], "600 K": [0.018, 0.18, 1.8, 15], "900 K": [0.014, 0.14, 1.4, 12]}, "c": {"300 K": [0.045, 0.44, 4.3, 33], "600 K": [0.033, 0.33, 3.2, 26], "900 K": [0.025, 0.25, 2.5, 21]}}, "undoped_seebeck_coefficient_microvolt_per_K": {"900 K": -275}, "undoped_seebeck_coefficient_with_scattering_by_density_of_states_microvolt_per_K": {"900 K": -682}, "undoped_seebeck_coefficient_by_axis_microvolt_per_K": {"a": {"900 K": -489}, "c": {"900 K": 263}}, "undoped_conductivity_over_relaxation_time_1e18_per_ohm_m_s": {"900 K": 0.00049}, "undoped_conductivity_over_relaxation_time_by_axis_1e18_per_ohm_m_s": {"a": {"900 K": 0.00053}, "c": {"900 K": 0.00042}}, "undoped_carriers_of_each_sign_per_cm3": {"900 K": 9800000000000000.0}, "fermi_level_below_the_valence_band_top_eV": {"300 K": [-0.11, -0.05, 0.02, 0.13], "600 K": [-0.29, -0.17, -0.05, 0.1], "900 K": [-0.5, -0.33, -0.14, 0.06]}, "conductivity_mass_in_electron_masses": {"300 K": [0.94, 0.95, 0.97, 1.2], "600 K": [1.2, 1.2, 1.2, 1.5], "900 K": [1.6, 1.6, 1.6, 1.9]}, "seebeck_mass_in_electron_masses": {"300 K": [2.5, 2.5, 2.6, 2.7], "600 K": [2.6, 2.6, 2.6, 2.5], "900 K": [2.4, 2.4, 2.4, 2.2]}, "highest_power_factor_over_relaxation_time_1e10_W_per_m_K2_s": {"300 K": 18, "600 K": 34, "900 K": 40}, "doping_at_that_power_factor_per_cm3": {"300 K": 3e+20, "600 K": 6e+20, "900 K": 7e+20}, "seebeck_coefficient_at_that_power_factor_microvolt_per_K": {"300 K": 139, "600 K": 172, "900 K": 185}, "gap_of_these_bands_eV": 1.65}, "ground_state": {"method": "r²SCAN", "program": "dft", "energy_above_hull_meV_per_atom": 0, "magnetic_order": "none"}, "notes_on_the_results": {"notes": ["The bands have a gap of 1.65 eV, against a gap of 1.66 eV without spin–orbit coupling.", "The sums count the calculated bands' states within 1.2 eV of the band edges, with BoltzTraP2's limit on the Fermi function's argument (fd._FD_XMAX) set to 60. For the second set, our script finds the mean squared velocity at each energy in bins of 0.005 meV, on up to eight randomly shifted k-meshes.", "BoltzTraP2 interpolated the bands from 855 k-points that symmetry leaves distinct, and misses further points near the edges by about 2 meV. The crystal's lattice planes lie up to 19.8 Å apart, so each k-point near a band edge was put on a line of 16 across the zone, at right angles to those planes. As a check, the sums were repeated with lines of half as many, and with a Fourier series that is smoother from one line to the next, each time with other random shifts. That changes the given tables of Seebeck coefficients and conductivities by 5% or less, with a coefficient's size taken as at least 86 μV/K and at most 500.", "The undoped values hang on the gap, and the coefficient above all on the assumption that electrons and holes have the same relaxation time. At 900 K they hold only for a perfect crystal, since a real one's defects can outnumber so few carriers. At 300 and 600 K so few carriers cross the gap that they aren't given."]}, "run_times": {"this_property": ["r²SCAN+SOC single point with band energies, 2 runs (24 atoms, 18 k-points): 4 s (bands at 15 k-points) and 7 s (bands at 87 k-points) on one H100 GPU.", "r²SCAN+SOC single point with band energies, 6 runs (24 atoms, 18 k-points): from 2.6 min (bands at 114 k-points) to 11 min (bands at 136 k-points) on 16 vCPUs, summing to 47 min.", "BoltzTraP2, band interpolation and Boltzmann transport, 3 runs (24 atoms, 48 bands): from 18 s (475 irreducible k-points) to 67 s (855 irreducible k-points) on 4 vCPUs (AMD EPYC), summing to 2.1 min.", "Together these used 13 vCPU-hours and 11 s of an H100."]}}